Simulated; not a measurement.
{"formula": "La", "space_group": "P6_3/mmc", "property": "relaxed structure and ground state", "method": {"name": "optB88-vdW", "program": "VASP 6.6.1", "in_general": "The crystal is relaxed with density functional theory in VASP, a plane-wave PAW code, using optB88-vdW, a nonlocal van der Waals functional, with spin. DFT starts from a learned potential's guess (PET-MAD or PET-OMat) where that lies near the starting structure, and from the starting structure too where the guess goes far. A few collinear magnetic orders are tried wherever a moment survives, and the relaxation keeps the starting symmetry unless such an order lowers it. All this is at 0 K, for perfectly ordered crystals, without zero-point energy, spin–orbit coupling or a Hubbard U. VASP gives the energies, forces and stresses, and our own optimiser moves the atoms and the cell, with the stress corrected for the finite cutoff."}, "notes": ["Formation energy: 0.000 eV per atom, from double hcp La (space group P6_3/mmc)."], "values": {"volume_Å3_per_atom": 35.86, "density_g_per_cm3": 6.43, "formation_energy_eV_per_atom": 0.0, "band_gap_eV": 0.0, "magnetic_order": "none"}, "structure": {"cell": {"a": 3.727, "c": 11.924}, "sites": [["La", "2a", 0, 0, 0], ["La", "2c", "1/3", "2/3", 0.25]], "relaxed_in": "optB88-vdW", "starting_structure": "a measured one from the Crystallography Open Database", "before_relaxation": {"space_group": "P6_3/mmc", "cell": {"a": 3.77, "c": 12.159}, "sites": [["La", "2a", 0, 0, 0], ["La", "2c", "1/3", "2/3", 0.25]]}}, "measured": ["Measured at an unlisted temperature: a = 3.770 Å and c = 12.159 Å (Wyckoff, Crystal Structures, volume 1, 1963; COD 9008525). The relaxed volume is 4.2% smaller."], "notes_on_the_results": {"notes": ["Relaxed La: space group P6_3/mmc, 4 atoms in the primitive cell, 35.86 Å³ per atom, 6.43 g/cm³", "Neighbours: La1 has 12 La (6 at 3.68 and 6 at 3.73 Å) [cuboctahedron]. La2 has 12 La (6 at 3.68 and 6 at 3.73 Å) [anticuboctahedron].", "Magnetism: no moments. No lower state came from starting with parallel or opposed spins.", "Band gap (optB88-vdW): none, so it is a metal. The density of states at the Fermi level, averaged over about 0.1 eV, is 1.71 per eV per atom."]}, "run_times": {"this_calculation": ["VASP, optB88-vdW single point, 7 runs (light settings): from 19 s (4 atoms, 300 k-points) to 2.5 min (8 atoms, 150 k-points, spin-polarised) on 16 vCPUs, summing to 5.9 min.", "The learned potential PET-OMat, finite-difference Hessian to precondition DFT's relaxation, 2 runs (4 atoms): 11 to 13 s each on 4 vCPUs (AMD EPYC).", "VASP, optB88-vdW relaxation, 2 runs (4 atoms): 2.2 min (980 k-points, 3 steps) and 2.5 min (192 k-points, 4 steps) on 16 vCPUs (AMD EPYC).", "VASP, optB88-vdW single point with band energies (4 atoms, 484 k-points, bands at 90 k-points): 80 s on 16 vCPUs (AMD EPYC).", "Together these used 3.2 vCPU-hours."]}}